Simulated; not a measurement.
{"fragment": "RuHF4", "formula": "RuHF4", "face": "RuAl(110)", "about": "Part of a network of reactions for the thermal atomic layer deposition of RuAl on itself. The slab was cut from the crystal at rev-vdW-DF2's lattice (a = 2.993 Å), and is 6.3 Å thick, with its lowest 50% of atoms held and Al and Ru outermost. In rev-vdW-DF2 its surface energy is 42% above that of the lowest face that was tried, (100), at chemical potentials midway between those of the film's equilibria with its two neighbouring solids. In rev-vdW-DF2's tests of this slab with Cl, CO and an adatom, a finer k-mesh than the energies' moved an energy of adsorption by up to 0.007 eV (0.4%), a wider cell (where the site was the same) by 0.01 eV (0.6%), and more held layers by 0.05 eV (2.7%), where the percentages are of those energies' mean size. The clean slab has no moment in rev-vdW-DF2, but r²SCAN+rVV10 has a magnetic state that is 1 meV an atom lower, which isn't used.", "method": "Plane-wave PAW DFT. rev-vdW-DF2 made the structures and vibrations, from starts that learned potentials proposed, and r²SCAN+rVV10, optB88-vdW and RPBE are single points on those structures. optB88-vdW is close kin to rev-vdW-DF2, so their agreement shows little, and RPBE has no dispersion, so it binds large fragments too weakly. A star marks what is adsorbed. Each fragment is alone in its cell on a clean face, where a film that grows is crowded and rough. Energies are electronic, with no zero-point energy unless they say so. The slab is Al32Ru32, with its lowest 32 atoms held, in a cell of 1.01 nm² by 22.5 Å, with a dipole correction. Its k-mesh is 2×2 shifted for structures and 3×3 for energies, which are extrapolated from a Gaussian smearing of 0.2 eV. Each energy had a search for lower electronic states. rev-vdW-DF2's also tested for a magnet, and the other methods have spin only where it found one. Free molecules and solids were relaxed in rev-vdW-DF2 too, in cells and meshes of their own, and each method has one cutoff for them and the slab. Atoms count as bonded within 1.22 times the sum of their covalent radii plus 0.1 Å, and hollows of different stacking aren't told apart. Wavenumbers are with the slab held still, so by the reduced mass the stretch of a bond to one of its atoms is too low, by up to about half where that atom is much the lighter.", "search": "The learned potential PET-MAD relaxed 112 starts, which were made by docking it at random sites. It then tried 96 changes to the lowest. Another learned potential relaxed 144 more starts. DFT relaxed 2 of the proposed structures.", "known_errors": ["Against 9 binding energies of H, O and small molecules on Ru, Rh and Ir, derived from measurements, the mean absolute error was 0.33 eV (29% of the mean size) in rev-vdW-DF2, 0.49 (43%) in r²SCAN+rVV10, 0.33 (29%) in optB88-vdW and 0.29 (25%) in RPBE. In rev-vdW-DF2, all of them were too strong. RPBE's error is mostly that of NH₃ and two alkanes, which it binds too weakly or not at all. In rev-vdW-DF2, 7 differences between them of over 0.2 eV (0.61 on average) were 25% off, and 100% had the right sign. So rev-vdW-DF2 missed our pass mark (0.2 eV and 25%, with differences under 50% off and 85% right in sign). Trends between faces are barely tested. No measured case had a halogen, a precursor or a large ligand, or was on Mo or a compound.", "In all 26 whole reactions that were checked against tabulated enthalpies (of metal halides, carbonyls and RuO₄), all four methods put the way from the gaseous precursor to the film too far uphill, by a mean 1.6 to 1.9 eV a molecule (47% to 57% of the mean size). Their spread doesn't show this error, and how it's shared among the steps is unknown.", "A random 75 early fragments were searched again, about three times as hard and from another seed. In rev-vdW-DF2 that found a state over 0.1 eV lower (3% of a mean formation energy) in 6 of them, by at most 0.8 eV. The larger ones among them had had about 50 to 65 starts on PET-MAD, where later ones have 112."], "first_starts_that_became_something_else_on_PET-MAD": {"RuHF3* + F*": 47, "RuF4* + H*": 34, "RuHF* + 3 F*": 3}, "formation_energy_eV": {"reaction": "Ru(solid) + 4 HF(g) → RuHF4* + 1.5 H2(g)", "rev-vdW-DF2": -1.1, "r²SCAN+rVV10": -1.58, "optB88-vdW": -1.49, "RPBE": -0.02, "range": "1.56 eV, 149% of their mean size (0.48 eV without RPBE)", "signs": "too near zero to tell"}, "in_rev-vdW-DF2": {"bonded": "Ru to 2 Al and 2 Ru; F to 1 Al (×2); F to 1 Ru; H to 1 Ru", "bonds_to_the_slab_Å": {"Ru1–Ru(s)": [2.46, 2.57], "Ru1–Al(s)": [2.81, 2.82], "F2–Al(s)": [1.83], "F4–Al(s)": [1.83], "F5–Ru(s)": [2.13], "H6–Ru(s)": [1.82]}, "own_bonds_Å": {"Ru1–F2": 2.08, "Ru1–F3": 1.9, "Ru1–F4": 2.08, "Ru1–F5": 2.08, "Ru1–H6": 1.73}, "bader_charge_e": -1.81, "bader_charges_e": {"Ru1": 1.1, "F2": -0.78, "F3": -0.54, "F4": -0.78, "F5": -0.62, "H6": -0.19}, "work_function_eV": {"clean": 4.91, "with_it": 6.23}, "d_band_centre_of_the_bonded_atoms_when_clean_eV": -0.83, "largest_move_of_a_slab_atom_Å": 0.19, "poses_and_their_eV_above_it_on_the_structures_mesh": [["Ru to 2 Al and 2 Ru; F to 1 Al (×2); F to 1 Ru; H to 1 Ru", 0.0], ["Ru to 2 Al and 1 Ru; F to 1 Al (×4)", 0.33]], "structure_Å": "Ru1 0.00 0.00 1.96; F2 -1.73 1.15 2.00; F3 0.12 0.17 3.85; F4 1.66 -1.25 2.00; F5 -1.19 -1.69 2.13; H6 0.99 1.40 1.79; Al(s) -1.86 1.14 0.18; Al(s) 1.70 -1.37 0.18; Ru(s) -0.99 -1.39 0.04; Ru(s) 0.84 1.19 -0.02"}, "run_times": ["a search for a fragment's poses with the learned potential PET-MAD (70 atoms): 621 s on 16 vCPUs (AMD EPYC).", "relaxations with a learned potential, and not DFT (70 atoms): 25 s on one shared H100.", "rev-vdW-DF2 relaxation of a slab, 3 runs (64 to 70 atoms): 22 to 133 s each on 16 vCPUs (AMD EPYC, Intel Xeon).", "rev-vdW-DF2 single point on a slab, with a search for lower electronic states, 3 runs (64 to 70 atoms): 40 to 566 s each on 16 vCPUs (Intel Xeon).", "r²SCAN+rVV10 single point on a slab, with a search for lower electronic states, 2 runs (64 to 70 atoms): 60 to 173 s each on 16 vCPUs (AMD EPYC, Intel Xeon).", "optB88-vdW single point on a slab, with a search for lower electronic states, 2 runs (64 to 70 atoms): 61 to 73 s each on 16 vCPUs (Intel Xeon).", "RPBE single point on a slab, with a search for lower electronic states, 2 runs (64 to 70 atoms): 22 to 49 s each on 16 vCPUs (Intel Xeon).", "rev-vdW-DF2 force constants of an adsorbate by finite differences in the DFT code (70 atoms): 377 s on 16 vCPUs (Intel Xeon)."]}